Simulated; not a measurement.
{"formula": "CaFe3Si2O8(OH)", "space_group": "P2_1/c", "property": "orbital make-up of the electronic states", "method": {"name": "r²SCAN+U (U = 2.5 eV on Fe), with Löwdin's projections of the states", "program": "our DFT code", "known_error": "In our tests on eleven compounds of Cr to Ni, VASP's U, which acts on other orbitals than our DFT code's, gave the d states 1 to 9 points more of the valence edge, in one made the lowest empty state another band's, and moved the d states' centre up by up to 0.4 eV and the anion's p down by up to 0.6 in the five where those were compared, while another choice of orbitals often changes a share by 10 to 60% of itself."}, "notes": ["Our DFT code projects the states on free atoms' orbitals, made orthogonal by Löwdin's method, and our own script averages over energy, so counts and shares are approximate.", "A shell's centre is the mean energy of the middle 80% of its filled states, over all its element's atoms, and its marks are the means around their 10% and 90% points. Its count includes its share of the bonds, so a formally empty shell has one too.", "What a shell has below the lowest energy that is counted, as in the 2s bands of N, O and F, is left out, so its count can be short.", "Energies are from the valence-band top, and states are counted down to −12 eV. A shell may have gaps between its marks, so its centre is a mean and needn't be a level. Weight in a distant band can pull a mark far out, and the centre too.", "The U lowers the filled states of the shell that it acts on and raises the empty ones, so these figures depend on its size.", "The shares of the highest filled and the lowest empty state are means over any states that are degenerate with them. Those within 0.3 eV can differ, since a flatter band nearby can outweigh that state.", "The rest of the states lies in shells that aren't named, such as most elements' outer s, or in no orbital, as between the atoms. Most metals' empty p shells aren't projected on, so their neighbours' counts and shares take in part of that weight.", "The empty d shell of Ca is projected on for the shares, and not for the counts.", "The d shell of Ca is wide enough to take in part of the neighbours' states, so its weight in the filled states can be too high.", "The remaining notes are on the crystal's structure and ground state.", "In our tests on oxides, the gap in r²SCAN with a U missed measured ones by 0.5 eV on average, and was about as often too wide as too narrow.", "r²SCAN+U can choose the wrong magnetic order, or give one to a crystal that really has none."], "caution": "The crystal's structure or ground state is in some doubt; see the notes after the results.", "structure": {"cell": {"a": 5.885, "b": 8.797, "c": 13.022, "beta": 90.4}, "sites": [["Ca", "4e", 0.2454, 0.1299, 0.1879], ["Fe", "4e", 0.005, 0.5486, 0.8898], ["Fe", "4e", 0.2486, 0.2415, 0.9421], ["Fe", "4e", 0.4928, 0.5531, 0.8895], ["H", "4e", 0.2585, 0.0671, 0.7732], ["Si", "4e", 0.2485, 0.6308, 0.4592], ["Si", "4e", 0.253, 0.7274, 0.6793], ["O", "4e", 0.0171, 0.7279, 0.4363], ["O", "4e", 0.0204, 0.6722, 0.1713], ["O", "4e", 0.2453, 0.0279, 0.8991], ["O", "4e", 0.2542, 0.6011, 0.5846], ["O", "4e", 0.2582, 0.609, 0.7771], ["O", "4e", 0.26, 0.1103, 0.7033], ["O", "4e", 0.2699, 0.0314, 0.4902], ["O", "4e", 0.4813, 0.6676, 0.1707], ["O", "4e", 0.4812, 0.7257, 0.4338]], "relaxed_in": "r²SCAN+U (U = 2.5 eV on Fe)", "starting_structure": "a measured one from the Crystallography Open Database"}, "values": {"filled_shells": {"Fe 3d": {"electrons_per_atom": 6.0, "centre_eV": -4.55, "lower_mark_eV": -8.0, "upper_mark_eV": -0.8}, "H 1s": {"electrons_per_atom": 0.3, "centre_eV": -7.76, "lower_mark_eV": -8.9, "upper_mark_eV": -5.3}, "Si 3p": {"electrons_per_atom": 0.9, "centre_eV": -6.09, "lower_mark_eV": -8.0, "upper_mark_eV": -3.6}, "O 2p": {"electrons_per_atom": 5.2, "centre_eV": -4.5, "lower_mark_eV": -7.5, "upper_mark_eV": -2.3}}, "shares_within_0.3_eV_of_the_valence_band_top_percent": {"Fe 3d": 91, "O 2p": 8, "the rest": 1}, "shares_within_0.3_eV_of_the_conduction_band_bottom_percent": {"Fe 3d": 92, "O 2p": 7, "the rest": 1}, "shares_of_the_highest_filled_state_percent": {"Fe 3d": 88, "O 2p": 11, "the rest": 1}, "shares_of_the_lowest_empty_state_percent": {"Fe 3d": 90, "O 2p": 8, "the rest": 2}}, "ground_state": {"method": "r²SCAN+U", "program": "our DFT code", "energy_above_hull_meV_per_atom": 0, "magnetic_order": "antiferromagnetic"}, "notes_on_the_results": {"notes": ["The remaining notes are on the crystal's structure and ground state.", "The lowest calculated mixture of competing phases rests on the fitted energy of Fe, with which that metal's compounds are usually off by 0.1 eV for each of its atoms, and seldom by over 0.3. Alloys and other metal-rich compounds of Fe are left out in r²SCAN+U, and one of them might lower the mixture.", "The electrons with a U may settle in several states, and this is the lowest that a search found in this cell."]}, "run_times": {"this_property": ["Our DFT code, r²SCAN+U single point with density of states, 2 runs (64 atoms, 45 k-points, 350-point k-mesh for the density of states, spin-polarised): 13 min each on 16 vCPUs (AMD EPYC).", "Of these, the runs added for the analysis of the shells (methods run: r²SCAN+U) used 3.5 vCPU-hours.", "Of these, the runs added for the analysis of the band edges (methods run: r²SCAN+U) used 3.5 vCPU-hours.", "A calculation may also rest on runs that weren't added for it."]}}